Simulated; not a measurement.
{"formula": "Li4IrAgSn2", "space_group": "P-4m2", "property": "relaxed structure and formation energy", "method": {"name": "r²SCAN", "program": "dft", "known_error": "On alloys and other crystals with few anions or none in our tests, it missed measured formation enthalpies by 0.05 eV per atom and volumes by 1.5% on average. Its competing phases and elements may have used any of our builds. Put on one zero, their energies agreed within 0.13 meV per atom in nine of ten, but about one magnetic run in fifty ended in another state."}, "notes": ["A learned potential took the relaxation's first steps, and DFT finished it. No distortion of lower symmetry was looked for, except any that an order of spins or orbitals brings, so the crystal may be unstable against one.", "The values with spin–orbit coupling rest on a further run, with no atom moved. All the others leave it out.", "The hull is built from a list of measured and predicted phases of these elements, in the same method. Most of those were relaxed by a learned potential and then loosely by DFT, which in a few left the potential's cell as it was.", "In our tests the cohesive energies of 22 transition metals missed by 0.4 eV per atom on average, and a compound carries its elements' errors in proportion.", "The states at the Fermi level are averaged over about 0.1 eV.", "A label such as Li1 counts that element's sites, in the structure's order.", "The formation energy is relative to bcc Li, fcc Ir, fcc Ag and grey Sn.", "Our list of phases has no other structure of this formula, so none was compared.", "r²SCAN puts grey tin, the reference for Sn, about 0.1 eV per atom too far below white tin, the metal (against the real difference in Mehl et al., arXiv:2010.07168). So a metal's formation energy can be about 0.1 eV too high for each Sn atom, as our fit to measured intermetallics also finds, with a wide scatter. That changes its energy above the hull only where elemental Sn is a competing phase."], "structure": {"cell": {"a": 4.52, "c": 6.394}, "sites": [["Li", "1a", 0, 0, 0], ["Li", "1c", 0.5, 0.5, 0.5], ["Li", "2g", 0, 0.5, 0.242], ["Ir", "1b", 0.5, 0.5, 0], ["Ag", "1d", 0, 0, 0.5], ["Sn", "2g", 0, 0.5, 0.7724]], "relaxed_in": "r²SCAN", "before_relaxation": {"source": "a calculated one from the Open Quantum Materials Database", "space_group": "P-4m2", "cell": {"a": 4.537, "c": 6.387}, "sites": [["Li", "1a", 0, 0, 0], ["Li", "1c", 0.5, 0.5, 0.5], ["Li", "2g", 0, 0.5, 0.2458], ["Ir", "1b", 0.5, 0.5, 0], ["Ag", "1d", 0, 0, 0.5], ["Sn", "2g", 0, 0.5, 0.7707]]}}, "values": {"formation_energy_eV_per_atom": -0.394, "energy_above_hull_meV_per_atom": 8, "cohesive_energy_eV_per_atom": 3.25, "band_gap_eV": 0.0, "states_at_fermi_level_per_eV_per_atom": 0.35, "unenhanced_sommerfeld_coefficient_mJ_per_K2_per_mol_of_atoms": 0.81, "density_g_per_cm3": 7.18, "volume_Å3_per_atom": 16.33, "magnetic_order": "none", "formation_energy_with_spin_orbit_eV_per_atom": -0.39, "band_gap_with_spin_orbit_eV": 0.0, "states_at_fermi_level_with_spin_orbit_per_eV_per_atom": 0.35, "dimensions_of_bonding": 3, "is_polar": false, "nearest_neighbours_Å": {"Ir–Sn": 2.69, "Li–Sn": 2.69, "Li–Li": 2.74, "Li–Ag": 2.8}, "neighbours": {"Li1": "4 Sn at 2.69 Å, 4 Li at 2.74 Å, 4 Ir at 3.20 Å and 2 Ag at 3.20 Å", "Li2": "4 Li at 2.80 Å, 4 Sn at 2.85 Å, 4 Ag at 3.20 Å and 2 Ir at 3.20 Å", "Li3": "4 Li (2 at 2.74 and 2 at 2.80 Å), 2 Ir at 2.74 Å, 2 Ag at 2.80 Å and 5 Sn (1 at 3.00 and 4 at 3.20 Å) [1 more Sn at 3.39 Å]", "Ir": "4 Sn at 2.69 Å and 10 Li (4 at 2.74 and 6 at 3.20 Å)", "Ag": "10 Li (4 at 2.80 and 6 at 3.20 Å) and 4 Sn at 2.85 Å", "Sn": "9 Li at 2.69 to 3.20 Å, 2 Ir at 2.69 Å and 2 Ag at 2.85 Å [1 more Li at 3.39 Å]"}, "lowest_mixture_of_other_formulas": [{"formula": "Li2AgSn", "space_group": "F-43m", "share_of_atoms": 0.5, "formation_energy_eV_per_atom": -0.373, "structure_is_from": "the Materials Project"}, {"formula": "Li2IrSn", "space_group": "F-43m", "share_of_atoms": 0.5, "formation_energy_eV_per_atom": -0.43, "structure_is_from": "the Materials Project"}], "energy_above_that_mixture_meV_per_atom": 8}, "notes_on_the_results": {"notes": ["The relaxed crystal is itself among the listed phases, one from OQMD.", "No lower state came from starting with parallel or opposed spins."]}, "run_times": {"relaxation_and_ground_state": ["The learned potential PET-MAD, first guess at the structure, which DFT may not use (8 atoms): 13 s on 4 vCPUs (AMD EPYC).", "r²SCAN single point, 8 runs: from 8 s (8 atoms, 256 k-points, light settings) to 37 s (16 atoms, 128 k-points, spin-polarised, light settings) on 4 vCPUs (Intel Xeon), summing to 2.5 min.", "r²SCAN single point (16 atoms, 128 k-points, spin-polarised, light settings): 15 s on 16 vCPUs (Intel Xeon).", "r²SCAN relaxation (8 atoms, 256 k-points, 5 steps): 15 s on 4 vCPUs (Intel Xeon).", "r²SCAN single point with band energies (8 atoms, 360 k-points, bands at 186 k-points): 23 s on 4 vCPUs (Intel Xeon).", "r²SCAN single point with density of states (8 atoms, 245 k-points, 1,960-point k-mesh for the density of states): 16 s on 4 vCPUs (Intel Xeon).", "r²SCAN+SOC single point with density of states (8 atoms, 245 k-points, 1,960-point k-mesh for the density of states): 27 s on 16 vCPUs (Intel Xeon).", "Together these used 26 vCPU-minutes."]}}